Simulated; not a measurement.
{"formula": "Ni2FeGeO6", "space_group": "P1", "property": "surface energy and band edges", "of": {"face": "(0 1 1)", "terminations": ["O, with Ni at 0.35 Å beneath it as cut", "O, with Fe at 0.43 Å beneath it as cut"]}, "method": {"name": "r²SCAN+U (U = 2.4 eV on Ni and 2.5 eV on Fe) on a slab", "program": "dft"}, "notes": ["The cut breaks 12.8 Ni–O (1.91 to 2.08 Å), 8.5 Fe–O (1.97 to 2.21 Å) and 4.3 Ge–O (1.91 Å) bonds per nm², for the two new faces together.", "The slab's two sides differ, so its energy and stress are their means, and any pair of numbers is in the order of the terminations.", "In the slab's middle, the orbitals that have a U started from the crystal's own filling. Near its faces they went on from a thinner slab's, which had started from that too. The free atoms were slightly shaken. The outer ions' other fillings weren't searched, and one may lie lower.", "The slab is bare and stoichiometric. A learned potential (PET-OMat) chose its cut and starting positions, from which r²SCAN+U relaxed it, with its middle held.", "The remaining notes are on the crystal's structure and ground state.", "In our tests on oxides, the gap in r²SCAN with a U missed measured ones by 0.5 eV on average, and was about as often too wide as too narrow.", "r²SCAN+U can choose the wrong magnetic order, or give one to a crystal that really has none."], "caution": "Some of these results are doubtful; see the notes after them.", "values": {"mean_surface_energy_J_per_m2": null, "ionisation_energy_eV": null, "electron_affinity_eV": null}, "structure": {"cell": {"a": 4.903, "b": 4.94, "c": 5.297, "alpha": 62.76, "beta": 89.77, "gamma": 61.31}, "sites": [["Ni", "1a", 0, 0, 0], ["Ni", "1a", 0.4908, 0.0209, 0.4693], ["Fe", "1a", 0.2074, 0.5914, 0.6063], ["Ge", "1a", 0.6923, 0.6103, 0.0765], ["O", "1a", 0.0664, 0.1421, 0.2629], ["O", "1a", 0.2937, 0.1032, 0.7978], ["O", "1a", 0.4214, 0.5109, 0.2845], ["O", "1a", 0.5954, 0.512, 0.7916], ["O", "1a", 0.798, 0.797, 0.2692], ["O", "1a", 0.9008, 0.8094, 0.7978]], "relaxed_in": "r²SCAN+U (U = 2.4 eV on Ni and 2.5 eV on Fe)", "starting_structure": "a calculated one from the Alexandria database", "slab": {"atoms": 100, "thickness_A": 20.5, "surface_cell": {"a": 4.9, "b": 9.59, "gamma": 91.2}}}, "ground_state": {"method": "r²SCAN+U", "program": "dft", "energy_above_hull_meV_per_atom": 69, "magnetic_order": "antiferromagnetic"}, "notes_on_the_results": {"notes": ["The slab, or the cell that it's set against, may not have kept the crystal's state of spins and orbitals, since the slab has under a quarter of that cell's gap. So its figures are unreliable, and none is given as a value."], "on_the_method": {"known_error": "None applies, since it gives no value."}}, "run_times": {"this_property": ["The learned potential PET-OMat, first guess at the structure, which DFT may not use (20 atoms): 13 s on 4 vCPUs (AMD EPYC).", "The learned potential PET-OMat, screening and relaxations of candidate slabs, 6 runs: from 46 s (at most 96 atoms, 1 face) to 3.4 min (at most 196 atoms, 5 faces) on 16 vCPUs, summing to 12 min.", "r²SCAN+U single point, 32 runs (spin-polarised): from 29 s (20 atoms, 180 k-points) to 45 min (100 atoms, 77 k-points, cell with vacuum) on 16 vCPUs, summing to 6.9 h.", "r²SCAN+U single point (100 atoms, 77 k-points, spin-polarised, cell with vacuum): 27 min on 32 vCPUs (Intel Xeon).", "r²SCAN+U relaxation in a fixed cell, 12 runs (spin-polarised): from 2.2 min (20 atoms, 162 k-points, 6 steps) to 42 min (100 atoms, 35 k-points, cell with vacuum, 11 steps) on 16 vCPUs, summing to 2.3 h.", "r²SCAN+U single point with band energies, 4 runs (spin-polarised): from 15 s (20 atoms, 96 k-points, bands at 1 k-point) to 30 min (100 atoms, 77 k-points, bands at 29 k-points, cell with vacuum) on 16 vCPUs, summing to 57 min.", "HSE06 single point with band energies (20 atoms, 40 k-points, bands at 3 k-points, spin-polarised): 57 s on 16 vCPUs (AMD EPYC).", "HSE06 single point, unfinished, 2 runs (60 atoms, 12 k-points, spin-polarised, cell with vacuum): 15 to 20 h each on 16 vCPUs (Intel Xeon).", "HSE06 single point, unfinished (60 atoms, 15 k-points, spin-polarised, cell with vacuum): 15 h on 32 vCPUs (Intel Xeon).", "Together these used 1221 vCPU-hours.", "These runs were for 7 cuts of its faces together."]}}